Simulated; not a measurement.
{"formula": "Ta4InSiC2", "space_group": "P-6m2", "property": "orbital make-up of the electronic states", "method": {"name": "r²SCAN, with Löwdin's projections of the states", "program": "our DFT code", "known_error": "In our tests on 61 crystals, our DFT code and VASP agreed within 0.05 eV on a centre and 1 point on a share nine times in ten, but another choice of orbitals often changes a share by 10 to 60% of itself, and typically moves a centre by 0.1 eV, or by 0.3 for an early metal's d and 0.7 for a metal's p."}, "notes": ["Our DFT code projects the states on free atoms' orbitals, made orthogonal by Löwdin's method, and our own script averages over energy, so counts and shares are approximate.", "A shell's centre is the mean energy of the middle 80% of its filled states, over all its element's atoms, and its marks are the means around their 10% and 90% points. Its count includes its share of the bonds, so a formally empty shell has one too.", "Energies are from the Fermi level, and states are counted down to −17 eV. A shell may have gaps between its marks, so its centre is a mean and needn't be a level. Weight in a distant band can pull a mark far out, and the centre too.", "Densities of states are of both spins, and are converged to about 5%, except beside narrow peaks and in dips. Those at the Fermi level are averaged over about 0.1 eV, so beside a steep edge they take in its tail.", "The rest of the states lies in shells that aren't named, such as most elements' outer s, or in no orbital, as between the atoms. Most metals' empty p shells aren't projected on, so their neighbours' counts and shares take in part of that weight.", "These states are calculated without spin–orbit coupling, which would split In 5p and Ta 5d."], "structure": {"cell": {"a": 3.18, "c": 13.352}, "sites": [["Ta", "2g", 0, 0, 0.3584], ["Ta", "2h", "1/3", "2/3", 0.1788], ["In", "1a", 0, 0, 0], ["Si", "1d", "1/3", "2/3", 0.5], ["C", "2i", "2/3", "1/3", 0.267]], "relaxed_in": "r²SCAN", "starting_structure": "a calculated one from the Open Quantum Materials Database"}, "values": {"filled_shells": {"Ta 5d": {"electrons_per_atom": 4.0, "centre_eV": -3.63, "lower_mark_eV": null, "upper_mark_eV": -0.6}, "In 5s": {"electrons_per_atom": 1.1, "centre_eV": -6.38, "lower_mark_eV": -9.3, "upper_mark_eV": -3.2}, "In 5p": {"electrons_per_atom": 2.2, "centre_eV": -3.74, "lower_mark_eV": -8.0, "upper_mark_eV": -1.6}, "Si 3p": {"electrons_per_atom": 2.9, "centre_eV": -3.63, "lower_mark_eV": -7.4, "upper_mark_eV": -0.9}, "C 2p": {"electrons_per_atom": 3.3, "centre_eV": -5.24, "lower_mark_eV": -7.0, "upper_mark_eV": -3.6}}, "states_at_the_fermi_level_per_eV_per_atom": 0.34, "mean_states_per_eV_per_atom_in_ranges_from_the_fermi_level": {"−1.5 to 0 eV": 0.35, "−0.3 to 0 eV": 0.43, "0 to 0.3 eV": 0.32, "0 to 1.5 eV": 0.42}, "shares_at_the_fermi_level_percent": {"Ta 5d": 75, "Si 3p": 11, "C 2p": 5, "In 5p": 4, "In 5s": 1, "the rest": 4}, "states_at_the_fermi_level_per_eV_per_atom_of_its_element": {"Ta 5d": 0.51, "In 5s": 0.017, "In 5p": 0.1, "Si 3p": 0.31, "C 2p": 0.069}}, "ground_state": {"method": "r²SCAN", "program": "our DFT code", "energy_above_hull_meV_per_atom": 98, "magnetic_order": "none"}, "notes_on_the_results": {"notes": ["Part of Ta 5d lies far down, among the s bands, which pull its lower mark down to −8.7 eV, so that isn't given as a value.", "Within 1.5 eV of the Fermi level the density of states, per eV and atom and averaged over about 0.1 eV, is highest (0.61) at +1.20 eV. Within 1.5 eV of the Fermi level it is lowest (0.22) at −0.80 eV."]}, "run_times": {"this_property": ["Our DFT code, r²SCAN single point with density of states (8 atoms, 507 k-points, 2,880-point k-mesh for the density of states): 69 s on 4 vCPUs (Intel Xeon)."]}}